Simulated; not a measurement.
{"material": "amorphous SiO₂/largely crystalline HfO₂ with an oxide layer of 75% Ga and 25% Al", "family": "dipole layers between amorphous silica and largely crystalline hafnia", "design": {"dopant": "Al", "codopant": "Ga", "share": 75}, "added_cations_1e14_per_cm2": {"Al": 1.81, "Ga": 5.44}, "method": "Learned potentials made this structure. NEP89 quenched the two films, and PET-MAD relaxed them, and then, with every mass set to 25 u, melted the middle of the stack at 5000 K, held it at 3200 K for 4.5 ps, cooled it to 1400 K in 9 ps and then to 100 K, and relaxed it. r²SCAN at 500 eV (PAW, Γ point, dipole correction) then relaxed it for up to 12 steps, towards 0.12 eV/Å. Atoms tagged 0 stayed where the potentials put them, and those tagged 2 moved as one body. The undoped stacks' and crystalline oxides' values were calculated beforehand in the DFT code, with the same PAW files. A threshold shift is the vacuum step of a blank, which is the same stack with a layer of HfO₂, less this stack's.", "check_against_measurements": "This method missed its check: for six elements, differences between mean shifts were 0.32 V off, where 0.25 was allowed and predicting no change gives 0.44. That supports a large change's direction, and not its size. The other quantities are unchecked. Measured with Al alone, in other stacks: +40 mV for each 10¹⁴/cm² (Suarez-Segovia et al., IEEE Electron Device Letters), and +0.12 V for 0.56 nm of its oxide (Zheng et al., IEEE Transactions on Electron Devices, 2022). No measured shift was compared for Ga.", "limits": "There is no silicon channel, gate metal or fixed charge, and the layer was put at the interface by hand. The potentials have no explicit long-range electrostatics. PET-MAD's energies favour large dipoles more than r²SCAN's do, so it probably exaggerates differences between layers. The slab's free faces can set its gap. The melt's height is fixed by an assumed volume for each oxide, which the added thickness mostly repeats.", "note": "This is one small glass. Its step scatters from glass to glass by 0.6 to 1.2 V, depending on the layer, so only the mean of many is a prediction. A state's shares are as the DFT code divides it among the atoms, and another division would give other shares.", "zero_of_the_shifts": "The blank only adds HfO₂ to HfO₂, which should shift nothing, yet its vacuum step lies 0.26 ± 0.05 V from that of the stack with no layer, for an unknown cause. So the zero of these shifts is unsure by about that much, and those from the blank were mostly more negative than the measured ones.", "threshold_shift_of_all_cells_V": {"mean": 0.098, "standard_error": 0.073, "cells": 128, "mean_from_the_stack_with_no_layer": 0.363}, "r2SCAN": {"vacuum_step_hafnia_less_silica_eV": -2.518, "slab_gap_eV": 3.611, "highest_filled_state_shares": {"Si": 0.01, "O": 0.94, "Hf": 0.01, "Ga": 0.04, "Al": 0.0}, "lowest_empty_state_shares": {"Si": 0.0, "O": 0.41, "Hf": 0.58, "Ga": 0.01, "Al": 0.0}, "threshold_shift_V": 0.116, "largest_force_left_eV_per_angstrom": 0.114, "dopants": {"Al": {"effective_coordination_number": 3.94, "oxygen_bond_angstrom": 1.771, "share_of_its_oxygens_on_Si": 0.25, "share_of_its_oxygens_on_Hf": 0.88}, "Ga": {"effective_coordination_number": 4.11, "oxygen_bond_angstrom": 1.876, "share_of_its_oxygens_on_Si": 0.45, "share_of_its_oxygens_on_Hf": 0.5}}, "Si_O_Si_bridges": 40, "oxygens_on_one_Si": 16, "O_O_bonds": 0}, "structure_from_the_learned_potentials": {"cell_angstrom": [10.5, 10.5, 28.0], "elements": "Si O O O O O Si Si Si O O Si O O O O Si O Si O O Si Si O O O Si O O Si O O Si Si O Si O Si O O Si Si Si O O O O O Si O O O O O O O O O Si O O O Si O Si O Si O O O Si O Hf Hf Hf O O O O O O O O O O O O Hf Hf Hf O O Hf Hf Hf O Hf Hf O Hf Hf O O O O O Hf O O O Hf Hf O Hf O O O Hf O Hf O O O O O O O O Hf O O O O O O Hf Hf Hf O Hf O O O O O O O O O Ga O Al Ga Ga O O Ga O O O Ga O Al Ga", "tags": "11100010111010010101100000010100011110001100100101010010101101101001010122221122211221111112112221212121112211112111221221111222221221212221112211111111111111111111", "positions_angstrom": [[9.205, 5.647, 11.118], [8.8, 5.17, 9.641], [5.11, 9.624, 9.949], [1.648, 9.165, 5.392], [3.771, 7.743, 5.014], [7.476, 1.032, 5.655], [2.757, 1.888, 11.687], [8.667, 5.42, 8.068], [8.059, 3.376, 12.896], [1.714, 0.721, 12.035], [5.125, 3.582, 11.0], [5.131, 8.196, 5.801], [9.788, 9.958, 12.224], [7.151, 5.95, 7.948], [3.136, 3.356, 6.957], [7.695, 0.784, 14.772], [9.757, 3.975, 6.046], [7.733, 9.587, 9.644], [4.71, 3.02, 6.929], [3.618, 1.575, 10.328], [1.816, 4.352, 9.173], [0.182, 9.459, 6.008], [2.316, 7.725, 5.71], [6.136, 0.165, 7.677], [9.752, 8.157, 5.671], [8.655, 4.036, 7.234], [6.038, 0.501, 6.118], [4.034, 8.311, 12.224], [9.465, 2.635, 5.24], [1.672, 4.695, 10.806], [4.958, 1.707, 5.991], [1.26, 6.576, 5.291], [10.224, 6.617, 5.856], [4.756, 8.273, 10.735], [3.918, 2.136, 12.842], [5.036, 2.303, 9.98], [4.533, 6.842, 17.848], [5.891, 5.716, 6.959], [1.317, 1.88, 8.259], [0.708, 3.971, 6.763], [6.388, 10.395, 9.278], [5.032, 3.297, 12.6], [0.189, 0.71, 8.418], [9.818, 6.382, 7.427], [5.554, 3.029, 15.441], [0.458, 9.828, 7.584], [9.933, 0.17, 5.292], [7.513, 2.253, 17.116], [9.016, 1.282, 6.008], [2.533, 5.916, 11.376], [6.062, 6.858, 5.785], [0.11, 0.348, 9.963], [9.345, 1.273, 7.629], [4.539, 5.926, 7.851], [3.779, 7.506, 9.713], [2.402, 7.455, 7.32], [9.048, 7.206, 11.367], [9.585, 5.311, 5.118], [0.651, 10.162, 11.349], [6.202, 7.672, 11.318], [4.741, 8.423, 7.372], [7.275, 9.608, 12.673], [4.119, 9.229, 15.724], [5.104, 2.772, 8.474], [4.874, 4.469, 15.172], [5.697, 9.625, 5.295], [1.774, 3.389, 7.828], [0.164, 5.038, 11.31], [5.662, 4.224, 6.36], [6.552, 2.761, 12.913], [3.788, 7.325, 8.127], [6.321, 1.317, 10.103], [4.44, 4.405, 22.546], [7.94, 9.657, 22.564], [6.189, 1.74, 21.449], [7.94, 0.625, 21.172], [2.559, 7.359, 19.235], [9.453, 1.901, 19.149], [6.191, 8.363, 22.934], [4.441, 3.152, 20.961], [7.943, 8.407, 20.979], [6.274, 2.003, 19.383], [8.122, 5.069, 17.153], [6.187, 5.552, 22.979], [6.186, 0.306, 22.985], [2.643, 2.075, 19.343], [3.073, 10.465, 15.725], [2.692, 6.303, 17.134], [4.404, 8.568, 18.904], [6.345, 6.117, 17.689], [6.193, 9.784, 19.258], [4.44, 0.624, 21.164], [8.006, 5.773, 15.039], [1.143, 3.633, 18.754], [4.439, 9.659, 22.561], [0.939, 0.626, 21.165], [0.939, 4.406, 22.552], [8.007, 3.403, 18.777], [4.442, 8.404, 20.978], [6.171, 0.724, 17.857], [7.938, 4.404, 22.55], [8.167, 3.73, 14.548], [2.69, 0.309, 22.982], [8.061, 10.239, 17.391], [6.431, 7.24, 19.377], [6.025, 5.574, 15.677], [2.691, 6.995, 21.458], [9.686, 3.113, 22.925], [0.981, 5.221, 17.439], [1.999, 3.293, 11.545], [4.39, 3.24, 18.918], [0.965, 8.732, 18.775], [9.693, 8.365, 22.935], [7.956, 8.646, 18.895], [1.087, 7.777, 16.994], [1.381, 7.378, 13.845], [7.94, 5.88, 21.166], [9.689, 1.743, 21.453], [3.56, 4.851, 15.987], [9.691, 6.996, 21.46], [2.691, 5.553, 22.979], [4.432, 1.735, 17.545], [2.813, 9.821, 18.715], [9.626, 7.235, 19.002], [9.704, 4.434, 19.026], [2.691, 3.113, 22.917], [0.935, 3.153, 20.968], [9.691, 0.308, 22.986], [2.69, 1.742, 21.448], [7.939, 3.153, 20.964], [3.42, 7.805, 15.849], [9.689, 5.553, 22.98], [0.941, 5.878, 21.165], [0.629, 10.433, 17.532], [0.94, 8.403, 20.978], [2.444, 0.919, 17.381], [0.94, 9.66, 22.56], [6.19, 6.995, 21.458], [6.188, 3.111, 22.918], [7.688, 9.196, 15.404], [6.107, 4.43, 18.741], [7.486, 7.756, 16.98], [4.441, 5.878, 21.161], [2.69, 8.365, 22.932], [9.542, 9.102, 15.131], [9.008, 2.178, 12.486], [9.715, 6.401, 15.704], [1.235, 2.474, 17.194], [9.642, 9.688, 19.355], [5.856, 8.319, 13.127], [5.062, 9.555, 17.098], [7.186, 2.406, 15.371], [7.99, 8.644, 11.181], [9.803, 5.895, 17.673], [1.385, 8.763, 11.128], [4.768, 4.602, 13.536], [0.387, 7.852, 15.211], [5.396, 9.243, 14.671], [3.002, 4.609, 18.691], [7.294, 7.447, 14.196], [8.499, 0.497, 13.0], [8.264, 4.864, 12.286], [9.595, 0.48, 18.148], [2.132, 7.505, 12.219]]}, "structure_after_r2SCAN": {"cell_angstrom": [10.5, 10.5, 28.0], "elements": "Si O O O O O Si Si Si O O Si O O O O Si O Si O O Si Si O O O Si O O Si O O Si Si O Si O Si O O Si Si Si O O O O O Si O O O O O O O O O Si O O O Si O Si O Si O O O Si O Hf Hf Hf O O O O O O O O O O O O Hf Hf Hf O O Hf Hf Hf O Hf Hf O Hf Hf O O O O O Hf O O O Hf Hf O Hf O O O Hf O Hf O O O O O O O O Hf O O O O O O Hf Hf Hf O Hf O O O O O O O O O Ga O Al Ga Ga O O Ga O O O Ga O Al Ga", "tags": "11100010111010010101100000010100011110001100100101010010101101101001010122221122211221111112112221212121112211112111221221111222221221212221112211111111111111111111", "positions_angstrom": [[9.282, 5.617, 11.094], [8.808, 5.131, 9.644], [5.192, 9.589, 9.936], [1.648, 9.165, 5.392], [3.771, 7.743, 5.014], [7.476, 1.032, 5.655], [2.829, 1.838, 11.663], [8.667, 5.42, 8.068], [8.166, 3.29, 12.814], [1.798, 0.67, 12.03], [5.159, 3.554, 10.938], [5.131, 8.196, 5.801], [9.911, 9.887, 12.213], [7.151, 5.95, 7.948], [3.136, 3.356, 6.957], [7.788, 0.679, 14.653], [9.757, 3.975, 6.046], [7.806, 9.566, 9.565], [4.71, 3.02, 6.929], [3.674, 1.51, 10.303], [1.844, 4.341, 9.163], [0.182, 9.459, 6.008], [2.316, 7.725, 5.71], [6.136, 0.165, 7.677], [9.752, 8.157, 5.671], [8.655, 4.036, 7.234], [6.038, 0.501, 6.118], [4.144, 8.242, 12.188], [9.465, 2.635, 5.24], [1.741, 4.645, 10.787], [4.958, 1.707, 5.991], [1.26, 6.576, 5.291], [10.224, 6.617, 5.856], [4.83, 8.227, 10.686], [4.01, 2.083, 12.8], [5.08, 2.255, 9.95], [4.661, 6.687, 17.711], [5.891, 5.716, 6.959], [1.317, 1.88, 8.259], [0.708, 3.971, 6.763], [6.446, 10.377, 9.248], [5.113, 3.244, 12.522], [0.189, 0.71, 8.418], [9.818, 6.382, 7.427], [5.664, 2.922, 15.296], [0.458, 9.828, 7.584], [9.933, 0.17, 5.292], [7.611, 2.123, 16.982], [9.016, 1.282, 6.008], [2.622, 5.851, 11.342], [6.062, 6.858, 5.785], [0.156, 0.332, 9.964], [9.345, 1.273, 7.629], [4.539, 5.926, 7.851], [3.786, 7.507, 9.709], [2.402, 7.455, 7.32], [9.136, 7.177, 11.328], [9.585, 5.311, 5.118], [0.746, 10.122, 11.316], [6.286, 7.591, 11.204], [4.741, 8.423, 7.372], [7.367, 9.53, 12.571], [4.235, 9.113, 15.586], [5.104, 2.772, 8.474], [4.998, 4.369, 15.05], [5.697, 9.625, 5.295], [1.774, 3.389, 7.828], [0.229, 4.994, 11.284], [5.662, 4.224, 6.36], [6.645, 2.728, 12.794], [3.788, 7.325, 8.127], [6.379, 1.291, 10.085], [4.558, 4.251, 22.376], [8.058, 9.503, 22.395], [6.308, 1.586, 21.28], [8.058, 0.471, 21.002], [2.675, 7.221, 19.073], [9.561, 1.751, 18.991], [6.309, 8.209, 22.764], [4.559, 2.998, 20.792], [8.062, 8.253, 20.809], [6.378, 1.863, 19.231], [8.247, 4.942, 16.997], [6.306, 5.398, 22.809], [6.304, 0.152, 22.816], [2.762, 1.931, 19.179], [3.192, 10.345, 15.562], [2.808, 6.178, 16.996], [4.526, 8.424, 18.733], [6.482, 5.987, 17.522], [6.309, 9.644, 19.114], [4.558, 0.47, 20.994], [8.137, 5.646, 14.807], [1.261, 3.496, 18.59], [4.557, 9.505, 22.392], [1.057, 0.472, 20.995], [1.058, 4.252, 22.382], [8.129, 3.276, 18.618], [4.56, 8.25, 20.808], [6.279, 0.589, 17.717], [8.056, 4.25, 22.38], [8.302, 3.564, 14.466], [2.808, 0.155, 22.812], [8.173, 10.122, 17.252], [6.562, 7.092, 19.218], [6.17, 5.458, 15.517], [2.809, 6.841, 21.289], [9.804, 2.959, 22.755], [1.1, 5.086, 17.28], [2.063, 3.24, 11.522], [4.51, 3.116, 18.748], [1.081, 8.603, 18.616], [9.811, 8.211, 22.765], [8.072, 8.516, 18.736], [1.181, 7.644, 16.852], [1.513, 7.275, 13.751], [8.058, 5.726, 20.996], [9.807, 1.589, 21.284], [3.698, 4.712, 15.895], [9.809, 6.842, 21.29], [2.81, 5.399, 22.81], [4.551, 1.606, 17.386], [2.932, 9.681, 18.555], [9.735, 7.085, 18.848], [9.83, 4.29, 18.872], [2.809, 2.959, 22.747], [1.053, 2.999, 20.798], [9.809, 0.154, 22.816], [2.808, 1.588, 21.278], [8.057, 2.999, 20.795], [3.542, 7.69, 15.742], [9.808, 5.399, 22.81], [1.059, 5.724, 20.996], [0.752, 10.298, 17.385], [1.058, 8.249, 20.808], [2.561, 0.791, 17.222], [1.058, 9.506, 22.391], [6.308, 6.841, 21.288], [6.307, 2.957, 22.749], [7.784, 9.087, 15.273], [6.224, 4.292, 18.574], [7.592, 7.64, 16.839], [4.559, 5.724, 20.991], [2.808, 8.211, 22.762], [9.632, 8.993, 15.014], [9.081, 2.099, 12.332], [9.811, 6.282, 15.527], [1.356, 2.344, 17.034], [9.76, 9.552, 19.199], [5.97, 8.219, 13.019], [5.168, 9.432, 16.962], [7.288, 2.288, 15.253], [8.043, 8.574, 11.065], [9.919, 5.759, 17.502], [1.493, 8.734, 11.063], [4.852, 4.558, 13.432], [0.481, 7.758, 15.079], [5.526, 9.134, 14.563], [3.111, 4.475, 18.564], [7.396, 7.34, 14.052], [8.596, 0.419, 12.896], [8.388, 4.853, 12.348], [9.714, 0.338, 17.988], [2.245, 7.461, 12.127]]}, "run_times": ["melt and quench of 2 cells with the learned potential PET-MAD, 64 runs (164 atoms): 2,758 to 4,999 s each on 4 vCPUs (AMD EPYC, Intel Xeon).", "r²SCAN relaxation, 128 runs (164 atoms): 114 to 558 s each on 16 vCPUs (AMD EPYC, Intel Xeon).", "HSE06 single point, 4 runs (164 atoms): 427 to 525 s each on 16 vCPUs (AMD EPYC)."]}